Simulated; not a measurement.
{"formula": "C16H14N2O4S", "space_group": "P2_1", "property": "orbital make-up of the electronic states", "method": {"name": "r²SCAN+rVV10, with Löwdin's projections of the states", "program": "our DFT code", "known_error": "In our tests on 61 crystals, our DFT code and VASP agreed within 0.05 eV on a centre and 1 point on a share nine times in ten, but another choice of orbitals often changes a share by 10 to 60% of itself, and typically moves a centre by 0.1 eV, or by 0.3 for an early metal's d and 0.7 for a metal's p."}, "notes": ["Our DFT code projects the states on free atoms' orbitals, made orthogonal by Löwdin's method, and our own script averages over energy, so counts and shares are approximate.", "A shell's centre is the mean energy of the middle 80% of its filled states, over all its element's atoms, and its marks are the means around their 10% and 90% points. Its count includes its share of the bonds, so a formally empty shell has one too.", "Energies are from the valence-band top, and states are counted down to −12 eV. A shell may have gaps between its marks, so its centre is a mean and needn't be a level. Weight in a distant band can pull a mark far out, and the centre too.", "The shares of the highest filled and the lowest empty state are means over any states that are degenerate with them. Those within 0.3 eV can differ, since a flatter band nearby can outweigh that state.", "The rest of the states lies in shells that aren't named, such as most elements' outer s, or in no orbital, as between the atoms.", "The remaining notes are on the crystal's structure and ground state.", "In a crystal of molecules, the gap in r²SCAN+rVV10 was typically 35 to 45% narrower than by G₀W₀ in our tests."], "caution": "Some of these results are doubtful; see the notes after them.", "values": {"filled_shells": {"C 2p": {"electrons_per_atom": 2.8, "centre_eV": -4.69, "lower_mark_eV": -9.3, "upper_mark_eV": -0.9}, "H 1s": {"electrons_per_atom": 0.7, "centre_eV": -5.54, "lower_mark_eV": -9.7, "upper_mark_eV": -2.7}, "O 2p": {"electrons_per_atom": 4.6, "centre_eV": -3.87, "lower_mark_eV": -7.9, "upper_mark_eV": -1.7}, "N 2p": {"electrons_per_atom": 3.7, "centre_eV": -4.23, "lower_mark_eV": -9.3, "upper_mark_eV": -1.6}, "S 3p": {"electrons_per_atom": 1.5, "centre_eV": -7.34, "lower_mark_eV": -10.4, "upper_mark_eV": -4.2}}, "shares_within_0.3_eV_of_the_valence_band_top_percent": {"C 2p": 65, "N 2p": 24, "O 2p": 7, "H 1s": 1, "the rest": 2}, "shares_within_0.3_eV_of_the_conduction_band_bottom_percent": {"C 2p": 72, "O 2p": 17, "N 2p": 2, "S 3p": 1, "H 1s": 1, "the rest": 5}, "shares_of_the_highest_filled_state_percent": {"C 2p": 67, "N 2p": 23, "O 2p": 7, "H 1s": 1, "the rest": 2}, "shares_of_the_lowest_empty_state_percent": {"C 2p": 73, "O 2p": 16, "N 2p": 2, "S 3p": 2, "H 1s": 2, "the rest": 6}}, "structure": {"cell": {"a": 5.629, "b": 8.114, "c": 15.77, "beta": 89.9}, "sites": [["C", "2a", -0.0091, 0, 0.0351], ["C", "2a", 0.042, 0.8289, 0.5177], ["C", "2a", 0.0354, 0.728, 0.2665], ["C", "2a", 0.0645, 0.086, 0.1066], ["C", "2a", 0.1299, 0.0061, 0.9623], ["C", "2a", 0.1354, 0.5779, 0.288], ["C", "2a", 0.1477, 0.8741, 0.2913], ["C", "2a", 0.2506, 0.7777, 0.5655], ["C", "2a", 0.2756, 0.1758, 0.1067], ["C", "2a", 0.3422, 0.0949, 0.9605], ["C", "2a", 0.3474, 0.5709, 0.3338], ["C", "2a", 0.3618, 0.8674, 0.3362], ["C", "2a", 0.4129, 0.1789, 0.0338], ["C", "2a", 0.4463, 0.4108, 0.3578], ["C", "2a", 0.4605, 0.7176, 0.3571], ["C", "2a", 0.4924, 0.0996, 0.8822], ["H", "2a", 0.1309, 0.2323, 0.7676], ["H", "2a", 0.0749, 0.9392, 0.9061], ["H", "2a", 0.0471, 0.4647, 0.2698], ["H", "2a", 0.1566, 0.1265, 0.2978], ["H", "2a", 0.1729, 0.4301, 0.9633], ["H", "2a", 0.1986, 0.7008, 0.6193], ["H", "2a", 0.3341, 0.2403, 0.1632], ["H", "2a", 0.3716, 0.7075, 0.525], ["H", "2a", 0.3239, 0.5665, 0.1035], ["H", "2a", 0.3735, 0.2151, 0.6086], ["H", "2a", 0.4251, 0.0152, 0.8341], ["H", "2a", 0.4214, 0.7473, 0.9666], ["H", "2a", 0.4496, 0.9809, 0.3542], ["H", "2a", 0.497, 0.2238, 0.8553], ["O", "2a", 0.1741, 0.7576, 0.7828], ["O", "2a", 0.3042, 0.4709, 0.8136], ["O", "2a", 0.3586, 0.9277, 0.5934], ["O", "2a", 0.3688, 0.2757, 0.3387], ["N", "2a", 0.0515, 0.0312, 0.2776], ["N", "2a", 0.1224, 0.376, 0.5184], ["S", "2a", 0.1169, 0.5884, 0.8026]], "relaxed_in": "r²SCAN+rVV10", "starting_structure": "a measured one from the Crystallography Open Database"}, "ground_state": {"method": "r²SCAN+rVV10", "program": "our DFT code", "energy_above_hull_meV_per_atom": 250, "magnetic_order": "none"}, "notes_on_the_results": {"notes": ["What a shell has below the lowest energy that is counted, as in the 2s bands of N, O and F, is left out, so its count can be short. That limit may run through a band here, so the marks and centres of S 3p may depend on it.", "The remaining notes are on the crystal's structure and ground state.", "Its volume ends 7% smaller than in the measured structure from which it began. The calculation leaves out thermal and zero-point expansion."]}, "run_times": {"this_property": ["Our DFT code, r²SCAN+rVV10 single point with density of states (74 atoms, 45 k-points, 280-point k-mesh for the density of states): 5.3 min on 16 vCPUs (Intel Xeon)."]}}